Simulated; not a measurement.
{"formula": "Sr3GeCl2", "space_group": "Immm", "property": "relaxed structure and formation energy", "method": {"name": "r²SCAN+rVV10", "program": "dft"}, "notes": ["A learned potential took the relaxation's first steps, and DFT finished it. No distortion of lower symmetry was looked for, except any that an order of spins or orbitals brings, so the crystal may be unstable against one.", "The hull is built from a list of measured and predicted phases of these elements, in the same method. Most of those were relaxed by a learned potential and then loosely by DFT, which in a few left the potential's cell as it was.", "A label such as Sr1 counts that element's sites, in the structure's order.", "Our list of phases has no other structure of this formula, so none was compared."], "caution": "Some of these results are doubtful; see the notes after them.", "structure": {"cell": {"a": 4.535, "b": 6.142, "c": 13.213}, "sites": [["Sr", "2a", 0, 0, 0], ["Sr", "4i", 0, 0, 0.3465], ["Ge", "2d", 0.5, 0, 0.5], ["Cl", "4j", 0.5, 0, 0.1732]], "relaxed_in": "r²SCAN+rVV10", "before_relaxation": {"source": "a calculated one, made by putting other elements into a structure from the Materials Project or the Crystallography Open Database and relaxing it with the learned potential PET-OMat", "space_group": "Immm", "cell": {"a": 4.596, "b": 6.207, "c": 13.512}, "sites": [["Sr", "2a", 0, 0, 0], ["Sr", "4i", 0, 0, 0.3499], ["Ge", "2d", 0.5, 0, 0.5], ["Cl", "4j", 0.5, 0, 0.1726]]}}, "values": {"formation_energy_eV_per_atom": -1.766, "energy_above_hull_meV_per_atom": 32, "cohesive_energy_eV_per_atom": 3.85, "band_gap_eV": 0.07, "gap_is_direct": false, "least_direct_gap_eV": 0.22, "density_g_per_cm3": 3.67, "volume_Å3_per_atom": 30.67, "magnetic_order": "none", "dimensions_of_bonding": 3, "is_polar": false, "nearest_neighbours_Å": {"Sr–Ge": 3.04, "Sr–Cl": 3.08}, "neighbours": {"Sr1": "2 Ge at 3.07 Å and 4 Cl at 3.22 Å", "Sr2": "2 Ge at 3.04 Å and 4 Cl (2 at 3.08 and 2 at 3.22 Å)", "Ge": "6 Sr (4 at 3.04 and 2 at 3.07 Å) [octahedron, angles 84 to 96°]", "Cl": "6 Sr (2 at 3.08 and 4 at 3.22 Å) [ClSr₆ octahedron, angles 87 to 93°]"}, "lowest_mixture_of_other_formulas": [{"formula": "Sr2Ge", "space_group": "Pnma", "share_of_atoms": 0.5, "formation_energy_eV_per_atom": -0.665, "structure_is_from": "the Materials Project"}, {"formula": "SrCl2", "space_group": "Pnma", "share_of_atoms": 0.5, "formation_energy_eV_per_atom": -2.932, "structure_is_by_analogy": true}], "energy_above_that_mixture_meV_per_atom": 32}, "notes_on_the_results": {"notes": ["With a gap as narrow as this crystal's, r²SCAN+rVV10 can put the wrong valley lowest, as it does in Ge.", "Through its 4 Cl, Sr1 shares edges with 4 Sr, and corners with 12 Sr (Sr–Cl–Sr 87 to 180°). Through its 4 Cl, Sr2 shares edges with 5 Sr, and corners with 10 Sr (Sr–Cl–Sr 87 to 180°). That count leaves out Ge.", "The formation energy is relative to fcc Sr (ferromagnetic in r²SCAN+rVV10, unlike the real metal; the moments lower that metal by about 8 meV per Sr atom), diamond Ge and Cl₂ molecules.", "The SrCl₂ in the mixture lies 9 meV per atom below a measured form, which is in space group Fm-3m (COD 1541509).", "No moments survive from a start with parallel spins.", "The band gap is indirect, from Γ to the zone-boundary point k = (0, 0, 1). The least direct gap lies at the zone-boundary point k = (0, 0, 1). Here k is in the reciprocal axes of the conventional cell.", "In r²SCAN+rVV10, a gap as narrow as this crystal's is often half the real one, or less."], "on_the_method": {"known_error": "On compounds with a large volume per atom in our tests, it missed measured formation enthalpies by 0.06 eV per atom and volumes by 1.7% on average. Its competing phases and elements may have used any of our builds. Put on one zero, their energies agreed within 0.13 meV per atom in nine of ten, but about one magnetic run in fifty ended in another state."}}, "run_times": {"relaxation_and_ground_state": ["The learned potential PET-MAD, first guess at the structure, which DFT may not use (6 atoms): 13 s on 4 vCPUs (AMD EPYC).", "r²SCAN+rVV10 single point, 4 runs (6 atoms): from 8 s (200 k-points, spin-polarised, light settings) to 23 s (480 k-points) on 4 vCPUs (Intel Xeon), summing to 61 s.", "r²SCAN+rVV10 relaxation (6 atoms, 120 k-points, 6 steps): 15 s on 4 vCPUs (Intel Xeon).", "r²SCAN+rVV10 relaxation (6 atoms, 192 k-points, 2 steps): 4 s on 16 vCPUs (Intel Xeon).", "r²SCAN+rVV10 single point with band energies (6 atoms, 243 k-points, bands at 220 k-points): 15 s on 16 vCPUs (AMD EPYC).", "r²SCAN+rVV10 single point with band energies, 2 runs (6 atoms, 243 k-points): 9 s (bands at 11 k-points) and 30 s (bands at 17 k-points) on 4 vCPUs (Intel Xeon).", "Together these used 14 vCPU-minutes."]}}